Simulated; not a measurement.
{"material": "amorphous Hf₅₂Zr₃₁Si₁₇ oxide", "family": "optical oxide films and glasses", "design": {"base": "Hf", "second": "Si", "second_percent": 17, "third": "Zr", "third_percent": 31, "fourth": null, "fourth_percent": 0}, "nominal_atomic_percent": {"Hf": 17.33, "O": 66.67, "Si": 5.67, "Zr": 10.33}, "method": "One cell of this glass, which learned potentials quenched from the melt and DFT then relaxed. One cell's values scatter about the glass's. Springs kept the hot anions from pairing. So fast a quench leaves more disorder than a real glass has, and the composition may really crystallise or unmix. VASP then calculated the cells in r²SCAN+rVV10 at one k-point, without spin. A cell counts as relaxed if no force is over 0.15 eV/Å. A learned potential proposes how the ions follow a strain or a field, and directions in which it slides are pinned. That can leave one cell's modulus a fifth too high. The moduli are Voigt's averages, an upper bound. Neighbours are counted within 1.32 times the cation's usual distance to its three nearest anions, and their means are over the cations. The mean bond length averages each kind of bond's median. The formation energy is from the elements' crystals and molecules, whose runs had their own cutoff and k-meshes, with no correction. The electrons' responses are plain r²SCAN's. The spectrum is of independent electrons on a finer mesh, with the empty bands raised by HSE06's shift. Tauc's line is fitted where α is 30,000 to 200,000 per cm, and no gap is given where it ends well below the cells' lowest transitions. The index is at 633 nm, from ε∞ in a finite field, with that spectrum's dispersion.", "check_against_measurements": {"summary": "Against measurements on dense films and bulk glasses of oxides and oxynitrides, this method's mean error, and its root-mean-square error in a change, were: density 1% low and 5% (45 cases); Young's modulus 18% low and 21% (29 cases); index 1% high and 3% (34 cases); dielectric constant κ 3% low and 37% (76 cases); Tauc gap 13% low and 23% (31 cases, and 1 with no value). Over amorphous materials of all sorts, they were 1% high and 2% for 50 bond lengths, and 1% high and 13% for 53 coordination numbers. No formation energy or thermal conductivity was compared.", "properties": {"density": {"bar": "met", "least_change_taken_as_resolved": "12%"}, "Young's modulus": {"bar": "missed, with an error in a change of 21% (23% among films), against a bar of 11% and 64% for predicting no change", "least_change_taken_as_resolved": "26%"}, "refractive index": {"bar": "missed, with an error in a change of 4.1% among films, against a bar of 3.5% and 19% for predicting no change", "least_change_taken_as_resolved": "7%"}, "dielectric constant κ": {"bar": "missed, with an error in a change of 37% (45% among films), against a bar of 15% and 90% for predicting no change", "least_change_taken_as_resolved": "57%"}, "Tauc gap": {"bar": "missed, with an error in a change of 23%, against a bar of 9% and 39% for predicting no change", "least_change_taken_as_resolved": "26%"}, "mean bond length": {"bar": "missed, with an error in a change of 2.7% among films, against a bar of 2% and 22% for predicting no change", "least_change_taken_as_resolved": "4%"}, "mean coordination number": {"bar": "missed, with an error in a change of 13% (15% among films), against a bar of 10% and 69% for predicting no change", "least_change_taken_as_resolved": "17%"}}}, "known_limit": "In the comparison with measurements, five of nine films with much La or Zr had a calculated κ of 1.6 to 1.8 times the measured one, though two of LaLuO₃ had a third too little. So a rise in κ that comes from adding either may not be real.", "atoms_in_the_cell": {"Hf": 17, "O": 66, "Si": 6, "Zr": 10}, "density_g_per_cm3": 6.942, "youngs_modulus_gpa": 123.547, "mean_coordination": 5.939, "mean_bond_length_angstrom": 2.052, "formation_energy_ev_per_atom": -3.556, "bulk_modulus_gpa": 119.809, "shear_modulus_gpa": 46.511, "failures": [], "structure_from_the_learned_potential": {"cubic_cell_side_angstrom": 10.754, "positions_angstrom": {"Hf": [[0.123, 6.744, 4.371], [5.64, 4.907, 3.152], [9.708, 1.003, 4.117], [9.405, 7.661, 9.966], [4.159, 10.161, 3.01], [1.181, 10.438, 2.388], [0.903, 10.098, 6.457], [3.316, 7.396, 3.91], [1.507, 7.074, 7.249], [3.209, 4.488, 5.499], [1.274, 2.781, 7.638], [8.511, 4.511, 4.787], [8.404, 3.037, 10.515], [9.23, 5.421, 7.771], [6.346, 5.421, 10.259], [3.483, 4.752, 8.844], [1.297, 2.633, 0.172]], "O": [[6.899, 3.6, 4.011], [7.598, 7.115, 10.688], [5.829, 0.298, 2.374], [0.932, 8.82, 1.361], [4.314, 4.353, 10.648], [7.334, 6.154, 3.869], [7.868, 1.128, 3.308], [0.008, 9.402, 8.27], [4.982, 0.058, 4.869], [7.351, 8.622, 2.529], [3.021, 6.769, 8.66], [7.921, 1.118, 0.149], [3.805, 3.247, 7.509], [4.584, 0.186, 8.458], [1.827, 2.826, 5.52], [2.479, 8.912, 7.061], [8.996, 0.072, 5.872], [2.759, 1.005, 3.494], [6.377, 9.649, 7.449], [1.429, 6.723, 2.786], [10.181, 3.612, 7.591], [3.189, 2.284, 0.636], [10.207, 4.829, 3.572], [2.415, 9.135, 3.619], [1.853, 1.265, 9.068], [9.331, 9.515, 10.638], [3.76, 5.358, 3.635], [10.531, 6.696, 0.53], [6.754, 1.873, 6.037], [5.193, 1.519, 10.483], [9.047, 3.628, 1.537], [5.549, 4.983, 8.47], [0.04, 6.529, 8.511], [7.239, 2.371, 8.542], [3.099, 9.159, 9.824], [8.491, 0.147, 8.397], [4.397, 8.164, 5.364], [2.059, 6.403, 5.289], [4.625, 8.187, 2.494], [3.166, 10.447, 1.358], [8.464, 7.452, 8.067], [7.672, 8.403, 5.203], [0.593, 10.679, 4.529], [10.18, 2.264, 9.859], [1.762, 3.82, 9.379], [0.07, 2.262, 2.946], [5.966, 5.926, 1.524], [5.112, 3.08, 2.273], [0.25, 8.178, 5.897], [2.464, 6.895, 0.415], [4.206, 2.608, 4.93], [4.918, 7.197, 10.244], [6.468, 9.736, 0.047], [8.275, 4.882, 9.522], [9.786, 10.535, 2.437], [9.487, 7.674, 3.426], [9.729, 5.854, 5.819], [7.741, 4.408, 6.676], [2.067, 4.969, 7.171], [5.117, 4.894, 5.749], [0.875, 4.13, 1.373], [2.739, 0.52, 6.188], [9.284, 2.693, 5.202], [0.86, 0.636, 0.547], [6.503, 3.552, 0.268], [0.067, 1.139, 7.305]], "Si": [[10.44, 3.733, 2.37], [7.919, 7.71, 3.783], [2.865, 1.626, 4.977], [3.353, 7.621, 10.031], [1.105, 7.237, 1.26], [4.832, 2.91, 0.619]], "Zr": [[8.726, 1.875, 7.055], [6.036, 1.684, 3.974], [10.399, 0.155, 9.565], [6.524, 0.379, 9.23], [7.898, 10.587, 1.663], [8.225, 9.172, 6.938], [3.359, 0.403, 10.163], [6.06, 8.027, 1.016], [4.403, 9.806, 6.577], [5.854, 3.472, 6.992]]}}, "structure_relaxed_by_dft": {"cubic_cell_side_angstrom": 10.735, "positions_angstrom": {"Hf": [[0.126, 6.722, 4.372], [5.624, 4.892, 3.174], [9.697, 1.004, 4.107], [9.378, 7.634, 9.962], [4.152, 10.138, 3.016], [1.185, 10.414, 2.37], [0.889, 10.09, 6.431], [3.295, 7.379, 3.898], [1.487, 7.077, 7.24], [3.199, 4.485, 5.479], [1.296, 2.775, 7.623], [8.494, 4.505, 4.78], [8.384, 3.035, 10.485], [9.207, 5.412, 7.761], [6.325, 5.409, 10.25], [3.467, 4.755, 8.832], [1.274, 2.639, 0.178]], "O": [[6.907, 3.58, 3.988], [7.572, 7.095, 10.682], [5.819, 0.285, 2.364], [0.936, 8.79, 1.334], [4.308, 4.348, 10.629], [7.33, 6.144, 3.862], [7.866, 1.124, 3.29], [10.732, 9.376, 8.255], [4.967, 0.065, 4.865], [7.336, 8.605, 2.527], [3.01, 6.767, 8.63], [7.915, 1.11, 0.131], [3.77, 3.249, 7.484], [4.563, 0.192, 8.447], [1.822, 2.837, 5.49], [2.459, 8.909, 7.054], [9.024, 0.065, 5.862], [2.757, 1.0, 3.475], [6.37, 9.637, 7.441], [1.426, 6.703, 2.784], [10.172, 3.612, 7.586], [3.172, 2.285, 0.639], [10.188, 4.827, 3.574], [2.398, 9.115, 3.607], [1.852, 1.276, 9.042], [9.298, 9.49, 10.628], [3.733, 5.349, 3.625], [10.49, 6.656, 0.546], [6.758, 1.868, 6.032], [5.181, 1.52, 10.464], [9.055, 3.63, 1.52], [5.528, 4.964, 8.448], [0.037, 6.517, 8.517], [7.235, 2.383, 8.534], [3.084, 9.139, 9.813], [8.48, 0.154, 8.376], [4.38, 8.149, 5.36], [2.041, 6.401, 5.289], [4.61, 8.163, 2.502], [3.169, 10.421, 1.357], [8.445, 7.437, 8.063], [7.658, 8.398, 5.2], [0.613, 10.674, 4.507], [10.165, 2.262, 9.838], [1.761, 3.808, 9.365], [0.089, 2.268, 2.929], [5.938, 5.91, 1.533], [5.092, 3.072, 2.283], [0.226, 8.171, 5.895], [2.452, 6.853, 0.4], [4.206, 2.602, 4.926], [4.905, 7.165, 10.217], [6.447, 9.711, 0.036], [8.257, 4.878, 9.509], [9.785, 10.528, 2.418], [9.482, 7.666, 3.425], [9.713, 5.841, 5.823], [7.739, 4.377, 6.671], [2.065, 4.974, 7.161], [5.136, 4.865, 5.686], [0.912, 4.157, 1.384], [2.723, 0.528, 6.176], [9.277, 2.695, 5.188], [0.886, 0.627, 0.52], [6.494, 3.543, 0.289], [0.078, 1.143, 7.291]], "Si": [[10.442, 3.746, 2.362], [7.913, 7.701, 3.781], [2.859, 1.627, 4.959], [3.342, 7.602, 10.01], [1.096, 7.202, 1.255], [4.816, 2.903, 0.628]], "Zr": [[8.729, 1.899, 7.05], [6.04, 1.673, 3.962], [10.373, 0.15, 9.551], [6.51, 0.374, 9.214], [7.892, 10.559, 1.646], [8.23, 9.16, 6.934], [3.34, 0.41, 10.155], [6.035, 8.004, 1.023], [4.395, 9.785, 6.579], [5.838, 3.459, 6.989]]}}, "run_times": ["melt and quench on the learned potential PET-MAD-S 1.6 (with VASP's single points, to correct its pressure), 6 runs (99 to 102 atoms): 5,488 to 7,656 s each on 4 vCPUs (Intel Xeon).", "r²SCAN+rVV10 relaxation in VASP, 6 runs (99 to 102 atoms): 289 to 756 s each on 16 vCPUs (AMD EPYC, Intel Xeon).", "r²SCAN response to a field in VASP, 4 runs (99 to 102 atoms): 1,697 to 3,050 s each on 16 vCPUs (AMD EPYC).", "r²SCAN+rVV10 force constants in VASP, 4 runs (99 to 102 atoms): 503 to 1,190 s each on 16 vCPUs (AMD EPYC, Intel Xeon).", "r²SCAN+rVV10 elastic constants in VASP, 6 runs (99 to 102 atoms): 886 to 1,419 s each on 16 vCPUs (AMD EPYC).", "HSE06 levels in VASP, 4 runs (99 to 102 atoms): 254 to 330 s each on 16 vCPUs (AMD EPYC).", "r²SCAN optical spectrum in VASP, 4 runs (99 to 102 atoms): 490 to 1,277 s each on 16 vCPUs (AMD EPYC, Intel Xeon)."]}